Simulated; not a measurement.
{"formula": "Ag2SnSe3", "space_group": "Imm2", "property": "electronic permittivity and Born charges", "method": {"name": "HSE06 perturbation theory, with the ions held, on the structure from r²SCAN+rVV10", "program": "dft", "known_error": "In our tests of HSE06 on 19 crystals without moments, the electronic permittivity was typically 2% from the measured one, and at worst 35% too low."}, "notes": ["HSE06, or a U, can also open a gap in a crystal that is really a metal, and an insulator's response then doesn't apply to it.", "The structure's stability wasn't tested in HSE06.", "The remaining notes are on the crystal's structure and ground state.", "The ground state's two gaps alone don't show whether spin–orbit coupling has inverted the bands.", "r²SCAN+rVV10 puts Cu's and Ag's filled d levels too high, so such a compound's gap is typically 0.6 to 1.1 eV too narrow, and can close."], "caution": "Some of these results are doubtful; see the notes after them.", "values": {"electronic_permittivity": null, "refractive_index": null, "principal_refractive_indices": null, "birefringence": null, "reflectance_below_the_gap": null, "electronic_polarisability_Å3_per_formula_unit": null, "electronic_permittivity_tensor": null, "born_charges_e": null}, "structure": {"cell": {"a": 4.211, "b": 12.637, "c": 6.164}, "sites": [["Ag", "4d", 0, 0.3357, 0], ["Sn", "2a", 0, 0, 0.0333], ["Se", "2b", 0, 0.5, 0.2702], ["Se", "4d", 0, 0.1678, 0.2505]], "relaxed_in": "r²SCAN+rVV10", "starting_structure": "a calculated one from the Open Quantum Materials Database"}, "ground_state": {"method": "r²SCAN+rVV10", "program": "dft", "energy_above_hull_meV_per_atom": 34, "magnetic_order": "none"}, "notes_on_the_results": {"notes": ["The numbers that follow are only as calculated, and are too unsure to count as results. The response to a field didn't converge with the k-points of our usual mesh, and no finer one was run. In HSE06 the least direct gap is under 0.3 eV, which is too small for us to rely on the response to a field.", "Electronic permittivity ε∞, with the ions held: 10.85 along a, 8.01 along b and 8.28 along c, with a mean of 9.05. Well below the gap and above the vibrations, the mean gives a refractive index of 3.008, and the birefringence is 0.463.", "Born charges in e, as means over directions: Ag +1.44, Sn +2.96 (principal values +2.02, +2.61 and +4.26), Se1 −2.50 (principal values −4.82, −1.50 and −1.17), Se2 −1.67 (principal values −2.09, −1.60 and −1.32).", "The crystal has no gap in r²SCAN+rVV10, and a separate run found one of 0.11 eV in HSE06. Band gap in HSE06, with spin–orbit coupling: 0.09 eV, against 0.11 eV without it.", "Where the gap without exact exchange is narrow or closed, as it is here, HSE06's electronic permittivity can be far off.", "The remaining notes are on the crystal's structure and ground state.", "Another structure of this formula, one built by analogy in space group Cc, lies 16 meV per atom below the crystal."]}, "run_times": {"this_property": ["HSE06 single point (6 atoms, 48 k-points): 31 s on 16 vCPUs (AMD EPYC).", "HSE06 DFPT permittivity and Born charges with their ground state (6 atoms, 48 k-points): 8.3 min on 16 vCPUs (AMD EPYC).", "Together these used 2.4 vCPU-hours."]}}